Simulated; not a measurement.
{"formula": "KCa3SbO6", "space_group": "R-3c", "property": "relaxed structure and formation energy", "method": {"name": "r²SCAN", "program": "dft", "known_error": "On oxides and halides in our tests, it missed measured formation enthalpies by 0.07 eV per atom and volumes by 1% on average. Its competing phases and elements may have used any of our builds. Put on one zero, their energies agreed within 0.13 meV per atom in nine of ten, but about one magnetic run in fifty ended in another state."}, "notes": ["The values with spin–orbit coupling rest on a further run, with no atom moved. All the others leave it out.", "The hull is built from a list of measured and predicted phases of these elements, in the same method. Most of those were relaxed by a learned potential and then loosely by DFT, which in a few left the potential's cell as it was.", "The formation energy is relative to bcc K, fcc Ca, rhombohedral Sb and O₂ molecules.", "Our list of phases has no other structure of this formula, so none was compared.", "The gap in r²SCAN is typically 20 to 30% too narrow, by our tests."], "values": {"formation_energy_eV_per_atom": -2.503, "energy_above_hull_meV_per_atom": 82, "cohesive_energy_eV_per_atom": 4.93, "band_gap_eV": 3.78, "gap_is_direct": false, "least_direct_gap_eV": 3.92, "density_g_per_cm3": 4.15, "volume_Å3_per_atom": 13.72, "magnetic_order": "none", "formation_energy_with_spin_orbit_eV_per_atom": -2.5, "band_gap_with_spin_orbit_eV": 3.78, "least_direct_gap_with_spin_orbit_eV": 3.92, "dimensions_of_bonding": 3, "is_polar": false, "nearest_neighbours_Å": {"Sb–O": 2.01, "Ca–O": 2.39, "K–O": 2.54}, "neighbours": {"K": "6 O at 2.54 Å", "Ca": "8 O (6 at 2.39 to 2.52 and 2 at 2.89 Å)", "Sb": "6 O at 2.01 Å [SbO₆ octahedron, angles 87 to 93°]", "O": "1 Sb at 2.01 Å, 4 Ca (3 at 2.39 to 2.52 and 1 at 2.89 Å) and 1 K at 2.54 Å"}, "shortest_distances_of_other_pairs_Å": {"K–Sb": 3.0, "Ca–Sb": 3.2, "K–Ca": 3.26, "Ca–Ca": 3.64}, "lowest_mixture_of_other_formulas": [{"formula": "K3Ca2SbO6", "space_group": "C2/m", "share_of_atoms": 0.364, "formation_energy_eV_per_atom": -2.264, "structure_is_from": "Alexandria"}, {"formula": "Ca2Sb2O7", "space_group": "Imma", "share_of_atoms": 0.333, "formation_energy_eV_per_atom": -2.36, "structure_is_from": "the Materials Project"}, {"formula": "CaO", "space_group": "Fm-3m", "share_of_atoms": 0.303, "formation_energy_eV_per_atom": -3.219, "structure_is_from": "the Materials Project"}], "energy_above_that_mixture_meV_per_atom": 82}, "structure": {"cell": {"a": 9.339, "c": 11.984}, "sites": [["K", "6a", 0, 0, 0.25], ["Ca", "18e", 0.3494, 0, 0.25], ["Sb", "6b", 0, 0, 0], ["O", "36f", 0.0403, 0.1975, 0.4087]], "relaxed_in": "r²SCAN", "before_relaxation": {"source": "a guess, made by putting other elements into a known structure and scaling its cell", "space_group": "R-3c", "cell": {"a": 9.558, "c": 11.032}, "sites": [["K", "6a", 0, 0, 0.25], ["Ca", "18e", 0.3452, 0, 0.25], ["Sb", "6b", 0, 0, 0], ["O", "36f", 0.0345, 0.1884, 0.3939]]}}, "notes_on_the_results": {"notes": ["DFT reaches this structure both by itself and after a learned potential has taken the relaxation's first steps. No distortion of lower symmetry was looked for, except any that an order of spins or orbitals brings, so the crystal may be unstable against one.", "Through its 8 O, Ca shares faces with 4 Ca and 2 Sb, edges with 4 Ca, and corners with 4 Ca and 2 Sb. Through its 6 O, Sb shares faces with 6 Ca, and corners with 6 Ca. That count leaves out K.", "No moments survive from a start with parallel spins.", "The band gap is indirect, from a point near k = (0, 0, 1.12) to Γ. The least direct gap lies at Γ. Here k is in the reciprocal axes of the conventional cell."]}, "run_times": {"relaxation_and_ground_state": ["The learned potential PET-MAD, first guess at the structure, which DFT may not use (22 atoms): 13 s on 4 vCPUs (AMD EPYC).", "r²SCAN single point, 4 runs (22 atoms): from 4 s (3×3×3 k-mesh) to 12 s (128 k-points) on 4 vCPUs (AMD EPYC), summing to 34 s.", "r²SCAN relaxation, 3 runs (22 atoms): from 6 s (3×3×3 k-mesh, 2 steps) to 12 s (32 k-points, 6 steps) on 4 vCPUs (AMD EPYC), summing to 27 s.", "r²SCAN single point with band energies (22 atoms, 32 k-points, bands at 43 k-points): 10 s on 16 vCPUs (Intel Xeon).", "r²SCAN single point with band energies (22 atoms, 32 k-points, bands at 12 k-points): 9 s on 4 vCPUs (AMD EPYC).", "r²SCAN+SOC single point with band energies (22 atoms, 3×3×3 k-mesh, bands at 10 k-points): 15 s on 16 vCPUs (Intel Xeon).", "Together these used 12 vCPU-minutes."]}}